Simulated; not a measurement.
{"subject": "Diffusion of N as an interstitial, or on a site beside an interstitial Si atom, at charge 0, along the Σ3 (111)[1-10] symmetric tilt boundary of Si (diamond)", "series": ["Interstitials diffusing along the Σ3 (111)[1-10] symmetric tilt boundary of Si (diamond), in which the moving element or its charge changes", "Diffusion of N as an interstitial, or on a site beside an interstitial Si atom, at charge 0, along grain boundaries of Si (diamond), in which the boundary changes"], "method": "Plane-wave PAW r²SCAN, at a cutoff of 510 eV, with no spin–orbit coupling, zero-point energy, tunnelling or entropy. The periodic cell has 180 sites and one defect, 11.5 Å from its images. Its size is fixed, as are the atoms at its second boundary, 15.7 Å away. The perfect crystal's cell has 216 sites, and meshes that are about as dense. A learned potential proposed the defect's forms and the hops between them, some of several atoms at once, within about 4.5 Å of the boundary. An optimiser of ours then relaxed on r²SCAN's forces the forms that might be lowest, and the forms and saddles of the lowest routes, aiming at 0.03 eV/Å, on 4 k-points and with a Gaussian smearing of 0.01 eV. Hops in which atoms pass from site to site in a ring round the cell were left out. Each relaxed hop was traced from end to end, in steps that move no atom by more than about 0.7 Å, so a short one may have no points but its ends and its top. No frequencies were calculated. Each energy is a single point on 4 k-points, with a search for lower electronic states, extrapolated from a smearing of 0.01 eV. In the hybrids that search is the program's lighter one. The other methods are such single points on r²SCAN's deciding structures, on 4 k-points, scaled to their own volume of Si: HSE06 (480 eV, lengths × 0.999), DD-PBE0 (480 eV, lengths × 1.0024) and PBEsol (480 eV, lengths × 0.9978). Lengths, charges and moments are r²SCAN's. DD-PBE0 is a dielectric-dependent hybrid, whose share of exact exchange, 0.085, is one over r²SCAN's electronic permittivity of the host. Levels are means over the k-points, counted from the perfect crystal's valence edge. One with little share near the defect is the host's. A route is a chain of hops that carries N on without end, at least partly along the named direction, and its migration barrier is its highest point over that defect's lowest form. A guest and its vacancy or extra atom travel together, within about half the cell's width, so routes on which they part are left out. Each migration barrier counts from the lowest state in its own cell, so where the boundary binds the mover it can have a higher one than the crystal and still carry more.", "known_errors": "In random cases with a gap, a second search, twice as hard and on another potential, changed the easiest direction's value by 0.14 eV on average (10% of the mean value), and by over 0.1 eV in 2 of 12, and the other direction's by 0.05 eV on average (3% of the mean value), and by over 0.1 eV in 1 of 10. In tests, mostly of metals' grain boundaries, a new search in a cell of about twice the area changed the easiest direction's value by 0.15 eV on average (8% of the mean value), and by over 0.1 eV in 7 of 12, and the other direction's by 0.13 eV on average (6% of the mean value), and by over 0.1 eV in 3 of 11. One ordered boundary or interface at 0 K isn't a real one, which is more disordered and has many routes.", "lab_check": "Too few measurements could be compared to pass or fail our migration barriers in semiconductors. The mean error of r²SCAN was 1.39 eV for 5 activation energies of guests in polycrystalline Si, two of them of one guest (51% of their size, with 4 of ours too low). A dopant's measured one includes the cost of forming the defect that carries it, which a migration barrier doesn't. Counted instead from the dopant on its site, as we did only afterwards, As's two values are 30 and 33% too low.", "clean_boundary": {"method": "r²SCAN", "crystal": "diamond", "sigma": 3, "disorientation_deg": 60.0, "energy_J_m2": 0.018, "excess_volume_A": 0.02, "roomiest_hole_radius_A": 2.52, "roomiest_hole_radius_in_the_bulk_A": 2.36, "repeat_in_coincidence_cells": 1, "found_by": "A search of 1,403 trials on interatomic potentials, ranked by the learned PET-MAD, varied the grains' slide, the boundary's number of atoms and its repeat, at the crystal's composition. r²SCAN relaxed the lowest candidates, and this is the lowest of those that ended soundly, or the simplest that ties with it."}, "gap_of_the_perfect_crystal_eV": {"r²SCAN": 0.77, "HSE06": 1.14, "DD-PBE0": 0.99, "PBEsol": 0.47}, "in_the_perfect_crystal": [{"defect": "N as an interstitial, or on a site beside an interstitial Si atom", "searched": {"PET-MAD": {"starts": 106, "forms": 9, "paths": 153}, "r²SCAN": {"forms": 3, "paths": 7, "further_tops_looked_at": 8}}, "forms": [{"form": "A", "N": {"neighbours_A": {"Si": [1.73, 1.76, 1.78]}, "next_atom_beyond_those_A": 3.26, "Voronoi_volume_A3": 14.8, "from_the_nearest_Si_site_A": 1.05, "moment_muB": 0.04}, "host_atoms_well_off_their_sites": 1, "levels": {"r²SCAN": {"highest_filled": {"eV": 0.23, "share_near_the_defect": 0.35}, "lowest_empty": {"eV": 0.86, "share_near_the_defect": 0.18}, "cell_moment_muB": 1.0}, "HSE06": {"highest_filled": {"eV": 0.34, "share_near_the_defect": 0.37}, "lowest_empty": {"eV": 1.21, "share_near_the_defect": 0.19}, "cell_moment_muB": 1.0}}, "over_the_lowest_form_eV": {"r²SCAN": 0.0}}, {"form": "B", "N": {"neighbours_A": {"Si": [1.65, 1.66]}, "next_atom_beyond_those_A": 2.88, "Voronoi_volume_A3": 18.3, "from_the_nearest_Si_site_A": 1.24, "Bader_charge_e": -1.98, "moment_muB": 0.39}, "levels": {"r²SCAN": {"highest_filled": {"eV": -0.15, "share_near_the_defect": 0.03}, "lowest_empty": {"eV": 0.13, "share_near_the_defect": 0.55}, "cell_moment_muB": 1.0}}, "over_the_lowest_form_eV": {"r²SCAN": 0.42}}], "main_hops": [{"hop": 1, "between_forms": ["A", "B"], "atoms_that_move_A": [["N", 0.71]], "N_at_the_top": {"neighbours_A": {"Si": [1.66, 1.69]}, "next_atom_beyond_those_A": 2.41, "Voronoi_volume_A3": 16.7, "moment_muB": 0.25}, "levels": {"r²SCAN": {"highest_filled": {"eV": -0.14, "share_near_the_defect": 0.09}, "lowest_empty": {"eV": 0.23, "share_near_the_defect": 0.53}, "cell_moment_muB": 1.0}, "HSE06": {"highest_filled": {"eV": -0.14, "share_near_the_defect": 0.07}, "lowest_empty": {"eV": 0.61, "share_near_the_defect": 0.55}, "cell_moment_muB": 1.0}}, "top_over_its_two_ends_eV": {"r²SCAN": [0.55, 0.13]}, "top_over_the_lowest_form_eV": {"r²SCAN": 0.55}}], "lowest_route_in_any_direction": {"hops_in_a_repeat": 18, "repeat_A": 3.85, "highest_hop": 1, "migration_barrier_eV": {"r²SCAN": 0.55, "HSE06": 0.63, "DD-PBE0": 0.55, "PBEsol": 0.6}}}], "at_the_boundary": [{"defect": "N as an interstitial, or on a site beside an interstitial Si atom", "searched": {"PET-MAD": {"starts": 124, "forms": 28, "paths": 665}, "r²SCAN": {"forms": 18, "paths": 15, "further_tops_looked_at": 19}}, "forms": [{"form": "A", "N": {"height_A": 0.56, "neighbours_A": {"Si": [1.72, 1.76, 1.77]}, "next_atom_beyond_those_A": 3.12, "Voronoi_volume_A3": 14.8, "from_the_nearest_Si_site_A": 1.04, "moment_muB": 0.05}, "host_atoms_well_off_their_sites": 1, "levels": {"r²SCAN": {"highest_filled": {"eV": 0.08, "share_near_the_defect": 0.39}, "lowest_empty": {"eV": 0.86, "share_near_the_defect": 0.25}, "cell_moment_muB": 1.0}, "HSE06": {"highest_filled": {"eV": 0.16, "share_near_the_defect": 0.42}, "lowest_empty": {"eV": 1.21, "share_near_the_defect": 0.26}, "cell_moment_muB": 1.0}}, "over_the_lowest_form_eV": {"r²SCAN": 0.0}}, {"form": "B", "N": {"height_A": 0.55, "neighbours_A": {"Si": [1.72, 1.75, 1.78]}, "next_atom_beyond_those_A": 3.11, "Voronoi_volume_A3": 15.0, "from_the_nearest_Si_site_A": 1.04, "moment_muB": 0.04}, "host_atoms_well_off_their_sites": 1, "levels": {"r²SCAN": {"highest_filled": {"eV": 0.27, "share_near_the_defect": 0.37}, "lowest_empty": {"eV": 0.9, "share_near_the_defect": 0.2}, "cell_moment_muB": 1.0}, "HSE06": {"highest_filled": {"eV": 0.38, "share_near_the_defect": 0.39}, "lowest_empty": {"eV": 1.25, "share_near_the_defect": 0.21}, "cell_moment_muB": 1.0}}, "over_the_lowest_form_eV": {"r²SCAN": 0.02}}, {"form": "C", "N": {"height_A": 3.69, "neighbours_A": {"Si": [1.72, 1.75, 1.77]}, "next_atom_beyond_those_A": 3.27, "Voronoi_volume_A3": 14.8, "from_the_nearest_Si_site_A": 1.06, "moment_muB": 0.04}, "levels": {"r²SCAN": {"highest_filled": {"eV": 0.28, "share_near_the_defect": 0.37}, "lowest_empty": {"eV": 0.91, "share_near_the_defect": 0.19}, "cell_moment_muB": 1.0}}, "over_the_lowest_form_eV": {"r²SCAN": 0.08}}, {"form": "D", "N": {"height_A": 1.35, "neighbours_A": {"Si": [1.72, 1.75, 1.79]}, "next_atom_beyond_those_A": 3.21, "Voronoi_volume_A3": 14.6, "from_the_nearest_Si_site_A": 1.08, "moment_muB": 0.06}, "levels": {"r²SCAN": {"highest_filled": {"eV": 0.16, "share_near_the_defect": 0.36}, "lowest_empty": {"eV": 0.78, "share_near_the_defect": 0.3}, "cell_moment_muB": 1.0}}, "over_the_lowest_form_eV": {"r²SCAN": 0.21}}, {"form": "E", "N": {"height_A": 1.26, "neighbours_A": {"Si": [1.66, 1.67]}, "next_atom_beyond_those_A": 2.79, "Voronoi_volume_A3": 17.3, "from_the_nearest_Si_site_A": 1.3, "moment_muB": 0.39}, "levels": {"r²SCAN": {"highest_filled": {"eV": -0.19, "share_near_the_defect": 0.15}, "lowest_empty": {"eV": 0.21, "share_near_the_defect": 0.57}, "cell_moment_muB": 1.0}}, "over_the_lowest_form_eV": {"r²SCAN": 0.54}}], "main_hops": [{"hop": 1, "between_forms": ["one that isn't listed", "D"], "atoms_that_move_A": [["N", 0.85]], "N_at_the_top": {"height_A": 1.56, "neighbours_A": {"Si": [1.67, 1.7]}, "next_atom_beyond_those_A": 2.37, "Voronoi_volume_A3": 16.2, "moment_muB": 0.24}, "levels": {"r²SCAN": {"highest_filled": {"eV": -0.16, "share_near_the_defect": 0.31}, "lowest_empty": {"eV": 0.22, "share_near_the_defect": 0.56}, "cell_moment_muB": 1.0}}, "top_over_the_lowest_form_eV": {"r²SCAN": 0.65}}, {"hop": 2, "between_forms": ["one that isn't listed", "E"], "atoms_that_move_A": [["N", 0.95]], "N_at_the_top": {"height_A": 1.99, "neighbours_A": {"Si": [1.65, 1.68]}, "next_atom_beyond_those_A": 2.37, "Voronoi_volume_A3": 16.8, "moment_muB": -0.0}, "levels": {"r²SCAN": {"highest_filled": {"eV": 0.03, "share_near_the_defect": 0.43}, "lowest_empty": {"eV": 1.02, "share_near_the_defect": 0.03}}, "HSE06": {"highest_filled": {"eV": -0.16, "share_near_the_defect": 0.26}, "lowest_empty": {"eV": 0.66, "share_near_the_defect": 0.57}, "cell_moment_muB": 1.0}}, "top_over_the_lowest_form_eV": {"r²SCAN": 0.68}}, {"hop": 3, "between_forms": ["D", "E"], "atoms_that_move_A": [["N", 0.59]], "N_at_the_top": {"height_A": 1.13, "neighbours_A": {"Si": [1.66, 1.69]}, "next_atom_beyond_those_A": 2.35, "Voronoi_volume_A3": 16.3, "Bader_charge_e": -2.12, "moment_muB": 0.08}, "levels": {"r²SCAN": {"highest_filled": {"eV": 0.09, "share_near_the_defect": 0.47}, "lowest_empty": {"eV": 1.02, "share_near_the_defect": 0.03}, "cell_moment_muB": 0.5}, "HSE06": {"highest_filled": {"eV": -0.18, "share_near_the_defect": 0.13}, "lowest_empty": {"eV": 0.53, "share_near_the_defect": 0.55}, "cell_moment_muB": 1.0}}, "top_over_its_two_ends_eV": {"r²SCAN": [0.49, 0.16]}, "top_over_the_lowest_form_eV": {"r²SCAN": 0.7}}], "lowest_route_along_[1-10]": {"hops_in_a_repeat": 8, "repeat_A": {"[1-10]": 1.92, "[11-2]": 3.33}, "highest_hop": 3, "migration_barrier_eV": {"r²SCAN": 0.7, "HSE06": 0.79, "DD-PBE0": 0.68, "PBEsol": 0.65}}, "lowest_route_along_[11-2]": {"hops_in_a_repeat": 8, "repeat_A": {"[1-10]": 1.92, "[11-2]": 3.33}, "highest_hop": 3, "migration_barrier_eV": {"r²SCAN": 0.7, "HSE06": 0.79, "DD-PBE0": 0.68, "PBEsol": 0.65}}}], "result": {"in the perfect crystal": {"migration_barrier_eV": {"r²SCAN": 0.55, "HSE06": 0.63, "DD-PBE0": 0.55, "PBEsol": 0.6}}, "along [1-10]": {"migration_barrier_eV": {"r²SCAN": 0.7, "HSE06": 0.79, "DD-PBE0": 0.68, "PBEsol": 0.65}}, "along [11-2]": {"migration_barrier_eV": {"r²SCAN": 0.7, "HSE06": 0.79, "DD-PBE0": 0.68, "PBEsol": 0.65}}, "segregation_energy_eV_negative_if_bound": {"r²SCAN": -0.05, "HSE06": -0.07, "DD-PBE0": -0.05, "PBEsol": -0.03}, "easiest_top_over_the_lowest_state_in_the_perfect_crystal_eV": {"r²SCAN": 0.65, "HSE06": 0.72, "DD-PBE0": 0.62, "PBEsol": 0.62}, "easiest_direction_less_the_perfect_crystal_eV": {"r²SCAN": 0.15, "HSE06": 0.15, "DD-PBE0": 0.13, "PBEsol": 0.05}, "agreement": "In r²SCAN, HSE06 and DD-PBE0 the migration barrier is higher along the boundary. In PBEsol the difference is within 0.05 eV of zero. They span 0.10 eV, or 67% of the largest.", "with_the_segregation_energy_counted": {"about": "That difference plus the segregation energy is the change in the activation energy of the flux that this defect carries, while it's dilute and in equilibrium with the perfect crystal. A strongly bound one soon fills its sites, and then gains less. Another defect may carry more.", "easiest_direction_less_the_perfect_crystal_eV": {"r²SCAN": 0.09, "HSE06": 0.08, "DD-PBE0": 0.08, "PBEsol": 0.03}, "agreement": "In r²SCAN, HSE06 and DD-PBE0 that flux has a higher activation energy along the boundary. In PBEsol the difference is within 0.05 eV of zero. They span 0.06 eV, or 67% of the largest."}, "log10_rates": {"about": "The common logarithm of (kT/h) exp(−E/kT), per second, with that migration barrier as E. The prefactor is assumed, and entropies and correlation are left out, so it may be off by a few powers of ten. It's for a defect that is already there.", "at_400_C": {"easiest direction": {"r²SCAN": 7.9, "HSE06": 7.2, "DD-PBE0": 8.1, "PBEsol": 8.3, "spread": 1.1}, "perfect crystal": {"r²SCAN": 9.0, "HSE06": 8.4, "DD-PBE0": 9.0, "PBEsol": 8.7, "spread": 0.6}}, "at_1000_C": {"easiest direction": {"r²SCAN": 10.7, "HSE06": 10.3, "DD-PBE0": 10.7, "PBEsol": 10.9, "spread": 0.6}, "perfect crystal": {"r²SCAN": 11.2, "HSE06": 10.9, "DD-PBE0": 11.2, "PBEsol": 11.0, "spread": 0.3}}}}, "structures": {"of": "N as an interstitial, or on a site beside an interstitial Si atom, at the boundary, relaxed in r²SCAN", "cell_A": [[11.549, 0.0, 0.0], [5.7745, 10.0017, 0.0], [0.0, 0.0, 31.4711]], "boundary_at_z_A": 15.74, "symbols": "Si Si Si Si Si Si Si Si Si Si Si Si Si Si Si Si Si Si Si Si Si Si Si Si Si Si Si Si Si Si Si Si Si Si Si Si Si Si Si Si Si Si Si Si Si Si Si Si Si Si Si Si Si Si Si Si Si Si Si Si Si Si Si Si Si Si Si Si Si Si Si Si Si Si Si Si Si Si Si Si Si Si Si Si Si Si Si Si Si Si Si Si Si Si Si Si Si Si Si Si Si Si Si Si Si Si Si Si Si Si Si Si Si Si Si Si Si Si Si Si Si Si Si Si Si Si Si Si Si Si Si Si Si Si Si Si Si Si Si Si Si Si Si Si Si Si Si Si Si Si Si Si Si Si Si Si Si Si Si Si Si Si Si Si Si Si Si Si Si Si Si Si Si Si Si Si Si Si Si Si N", "lowest_form_A": [[3.85, 1.11, 1.19], [1.92, 0.0, 1.98], [1.92, 0.0, 29.49], [3.85, 1.11, 30.28], [5.77, 4.44, 1.19], [3.85, 3.33, 1.98], [3.85, 3.33, 29.49], [5.77, 4.44, 30.28], [7.7, 7.78, 1.19], [5.77, 6.67, 1.98], [5.77, 6.67, 29.49], [7.7, 7.78, 30.28], [7.7, 1.11, 1.19], [5.77, 0.0, 1.98], [5.77, 0.0, 29.49], [7.7, 1.11, 30.28], [9.62, 4.44, 1.19], [7.7, 3.33, 1.98], [7.7, 3.33, 29.49], [9.62, 4.44, 30.28], [11.55, 7.78, 1.19], [9.62, 6.67, 1.98], [9.62, 6.67, 29.49], [11.55, 7.78, 30.28], [11.55, 1.11, 1.19], [9.62, 0.0, 1.98], [9.62, 0.0, 29.49], [11.55, 1.11, 30.28], [13.47, 4.44, 1.19], [11.55, 3.33, 1.98], [11.55, 3.33, 29.49], [13.47, 4.44, 30.28], [15.4, 7.78, 1.19], [13.47, 6.67, 1.98], [13.47, 6.67, 29.49], [15.4, 7.78, 30.28], [1.95, 0.01, 4.33], [1.95, 2.24, 5.11], [1.97, 2.25, 7.47], [3.89, 1.14, 8.26], [3.91, 1.15, 10.61], [2.02, 0.02, 11.46], [2.08, 0.02, 13.84], [1.98, 2.25, 14.56], [1.92, 2.21, 16.93], [1.7, 0.04, 17.84], [1.81, -0.02, 20.16], [3.79, 1.07, 20.82], [3.81, 1.08, 23.18], [1.89, 2.2, 23.98], [1.9, 2.21, 26.34], [1.9, -0.01, 27.14], [3.87, 3.35, 4.33], [3.88, 5.57, 5.12], [3.89, 5.58, 7.48], [5.82, 4.47, 8.26], [5.83, 4.48, 10.62], [3.9, 3.37, 11.4], [3.9, 3.37, 13.75], [3.91, 5.59, 14.54], [3.82, 5.54, 16.92], [3.84, 3.31, 17.71], [3.81, 3.3, 20.06], [5.73, 4.41, 20.86], [5.74, 4.42, 23.21], [3.82, 5.54, 24.0], [3.83, 5.54, 26.35], [3.83, 3.32, 27.14], [5.8, 6.68, 4.33], [5.8, 8.9, 5.12], [5.82, 8.91, 7.48], [7.75, 7.81, 8.28], [7.76, 7.82, 10.64], [5.84, 6.7, 11.42], [5.84, 6.71, 13.78], [5.88, 8.93, 14.58], [5.68, 8.87, 16.94], [5.73, 6.64, 17.73], [5.72, 6.64, 20.08], [7.63, 7.74, 20.88], [7.65, 7.75, 23.23], [5.73, 8.87, 24.01], [5.75, 8.88, 26.36], [5.75, 6.66, 27.14], [5.8, 0.01, 4.33], [5.8, 2.24, 5.12], [5.82, 2.25, 7.48], [7.76, 1.15, 8.24], [7.8, 1.17, 10.58], [5.88, 0.06, 11.32], [5.98, 0.12, 13.64], [5.86, 2.31, 14.5], [5.78, 2.26, 16.87], [5.76, -0.01, 17.38], [5.62, -0.09, 19.84], [7.56, 1.03, 20.76], [7.62, 1.06, 23.15], [5.73, 2.19, 23.99], [5.75, 2.2, 26.35], [5.75, -0.01, 27.14], [7.73, 3.35, 4.34], [7.72, 5.57, 5.12], [7.74, 5.58, 7.48], [9.67, 4.49, 8.28], [9.69, 4.51, 10.64], [7.77, 3.38, 11.39], [7.79, 3.42, 13.74], [7.79, 5.63, 14.58], [7.63, 5.48, 16.94], [7.68, 3.29, 17.72], [7.64, 3.28, 20.07], [9.56, 4.36, 20.91], [9.58, 4.4, 23.25], [7.66, 5.53, 24.01], [7.68, 5.54, 26.36], [7.67, 3.32, 27.14], [9.65, 6.68, 4.33], [9.65, 8.9, 5.12], [9.66, 8.91, 7.48], [11.59, 7.8, 8.26], [11.61, 7.82, 10.61], [9.69, 6.73, 11.46], [9.72, 6.8, 13.84], [9.93, 9.07, 14.6], [9.0, 8.53, 17.04], [9.54, 6.46, 17.84], [9.56, 6.58, 20.16], [11.48, 7.75, 20.81], [11.5, 7.76, 23.18], [9.59, 8.87, 23.99], [9.6, 8.88, 26.35], [9.6, 6.66, 27.14], [9.65, 0.02, 4.34], [9.66, 2.24, 5.12], [9.69, 2.26, 7.48], [11.61, 1.13, 8.28], [11.64, 1.14, 10.64], [9.7, 0.03, 11.39], [9.75, 0.03, 13.74], [9.67, 2.25, 14.54], [9.62, 2.22, 16.92], [9.58, 0.0, 17.72], [9.55, -0.02, 20.07], [11.45, 1.1, 20.91], [11.48, 1.1, 23.25], [9.54, 2.18, 24.0], [9.58, 2.2, 26.36], [9.6, -0.02, 27.14], [11.58, 3.35, 4.33], [11.57, 5.57, 5.11], [11.59, 5.58, 7.47], [13.51, 4.47, 8.26], [13.52, 4.47, 10.61], [11.6, 3.37, 11.41], [11.6, 3.36, 13.77], [11.6, 5.59, 14.56], [11.53, 5.56, 16.93], [11.54, 3.33, 17.73], [11.51, 3.31, 20.08], [13.44, 4.42, 20.85], [13.44, 4.43, 23.2], [11.51, 5.54, 23.98], [11.53, 5.54, 26.34], [11.52, 3.32, 27.13], [13.5, 6.68, 4.33], [13.5, 8.91, 5.12], [13.52, 8.92, 7.48], [15.44, 7.8, 8.26], [15.46, 7.81, 10.62], [13.53, 6.69, 11.4], [13.53, 6.69, 13.75], [13.6, 8.92, 14.5], [13.51, 8.88, 16.87], [13.45, 6.67, 17.71], [13.43, 6.65, 20.06], [15.35, 7.76, 20.86], [15.36, 7.76, 23.21], [13.42, 8.86, 23.99], [13.44, 8.88, 26.35], [13.45, 6.65, 27.14], [10.34, 9.3, 16.3]], "top_of_the_easiest_route_A": [[3.85, 1.11, 1.19], [1.92, 0.0, 1.98], [1.92, 0.0, 29.49], [3.85, 1.11, 30.28], [5.77, 4.44, 1.19], [3.85, 3.33, 1.98], [3.85, 3.33, 29.49], [5.77, 4.44, 30.28], [7.7, 7.78, 1.19], [5.77, 6.67, 1.98], [5.77, 6.67, 29.49], [7.7, 7.78, 30.28], [7.7, 1.11, 1.19], [5.77, 0.0, 1.98], [5.77, 0.0, 29.49], [7.7, 1.11, 30.28], [9.62, 4.44, 1.19], [7.7, 3.33, 1.98], [7.7, 3.33, 29.49], [9.62, 4.44, 30.28], [11.55, 7.78, 1.19], [9.62, 6.67, 1.98], [9.62, 6.67, 29.49], [11.55, 7.78, 30.28], [11.55, 1.11, 1.19], [9.62, 0.0, 1.98], [9.62, 0.0, 29.49], [11.55, 1.11, 30.28], [13.47, 4.44, 1.19], [11.55, 3.33, 1.98], [11.55, 3.33, 29.49], [13.47, 4.44, 30.28], [15.4, 7.78, 1.19], [13.47, 6.67, 1.98], [13.47, 6.67, 29.49], [15.4, 7.78, 30.28], [1.92, 0.01, 4.33], [1.92, 2.23, 5.12], [1.92, 2.24, 7.47], [3.85, 1.13, 8.26], [3.85, 1.14, 10.61], [1.92, 0.03, 11.4], [1.92, 0.03, 13.75], [1.93, 2.25, 14.55], [1.96, 2.23, 16.92], [1.92, 0.0, 17.7], [1.93, -0.02, 20.06], [3.85, 1.09, 20.85], [3.85, 1.1, 23.21], [1.93, 2.21, 24.0], [1.93, 2.21, 26.36], [1.92, -0.01, 27.14], [3.85, 3.34, 4.33], [3.85, 5.57, 5.12], [3.85, 5.58, 7.47], [5.77, 4.46, 8.26], [5.78, 4.47, 10.62], [3.85, 3.36, 11.4], [3.86, 3.36, 13.76], [3.85, 5.58, 14.54], [3.83, 5.58, 16.91], [3.88, 3.35, 17.72], [3.86, 3.32, 20.07], [5.79, 4.42, 20.84], [5.78, 4.43, 23.2], [3.86, 5.53, 24.0], [3.85, 5.54, 26.36], [3.85, 3.32, 27.14], [5.77, 6.68, 4.33], [5.77, 8.9, 5.11], [5.77, 8.91, 7.47], [7.7, 7.8, 8.25], [7.69, 7.81, 10.6], [5.75, 6.71, 11.35], [5.73, 6.75, 13.69], [5.75, 8.94, 14.53], [5.76, 8.92, 16.9], [5.7, 6.76, 17.71], [5.78, 6.65, 20.06], [7.7, 7.76, 20.85], [7.7, 7.76, 23.21], [5.77, 8.87, 24.0], [5.78, 8.88, 26.35], [5.78, 6.66, 27.14], [5.77, 0.01, 4.33], [5.77, 2.24, 5.11], [5.77, 2.24, 7.47], [7.7, 1.14, 8.26], [7.69, 1.16, 10.62], [5.77, 0.03, 11.39], [5.78, 0.04, 13.75], [5.79, 2.25, 14.55], [5.77, 2.22, 16.91], [5.73, -0.04, 17.71], [5.77, -0.03, 20.07], [7.7, 1.03, 20.92], [7.7, 1.06, 23.26], [5.78, 2.2, 24.0], [5.78, 2.21, 26.36], [5.77, -0.01, 27.14], [7.7, 3.34, 4.33], [7.7, 5.57, 5.12], [7.7, 5.58, 7.47], [9.62, 4.46, 8.26], [9.62, 4.47, 10.61], [7.7, 3.37, 11.44], [7.7, 3.43, 13.81], [7.69, 5.72, 14.41], [7.54, 5.73, 16.74], [7.8, 2.92, 17.9], [7.73, 3.26, 20.2], [9.65, 4.43, 20.88], [9.64, 4.43, 23.23], [7.7, 5.54, 24.0], [7.7, 5.55, 26.36], [7.7, 3.32, 27.14], [9.62, 6.68, 4.33], [9.62, 8.9, 5.11], [9.62, 8.91, 7.47], [11.56, 7.8, 8.24], [11.56, 7.81, 10.58], [9.64, 6.71, 11.35], [9.66, 6.74, 13.69], [9.62, 8.93, 14.54], [9.59, 8.84, 16.91], [9.54, 6.61, 17.7], [9.61, 6.64, 20.06], [11.54, 7.75, 20.85], [11.54, 7.76, 23.21], [9.62, 8.88, 24.0], [9.62, 8.88, 26.35], [9.62, 6.66, 27.14], [9.62, 0.01, 4.33], [9.62, 2.24, 5.11], [9.62, 2.24, 7.47], [11.54, 1.13, 8.26], [11.54, 1.14, 10.61], [9.61, 0.03, 11.39], [9.6, 0.05, 13.75], [9.6, 2.26, 14.56], [9.73, 2.1, 16.92], [9.62, -0.07, 17.73], [9.63, -0.04, 20.09], [11.55, 1.09, 20.86], [11.55, 1.09, 23.21], [9.63, 2.2, 24.0], [9.63, 2.21, 26.36], [9.62, -0.01, 27.14], [11.55, 3.34, 4.33], [11.55, 5.57, 5.12], [11.55, 5.57, 7.47], [13.47, 4.46, 8.26], [13.47, 4.46, 10.62], [11.54, 3.36, 11.4], [11.54, 3.36, 13.76], [11.53, 5.58, 14.53], [11.5, 5.54, 16.91], [11.58, 3.32, 17.72], [11.56, 3.31, 20.08], [13.48, 4.43, 20.86], [13.48, 4.43, 23.22], [11.56, 5.54, 24.01], [11.55, 5.55, 26.36], [11.55, 3.32, 27.14], [13.47, 6.68, 4.33], [13.47, 8.91, 5.1], [13.47, 8.92, 7.45], [15.38, 7.81, 8.24], [15.37, 7.82, 10.59], [13.47, 6.69, 11.39], [13.47, 6.69, 13.75], [13.46, 8.91, 14.54], [13.45, 8.88, 16.92], [13.43, 6.65, 17.7], [13.47, 6.65, 20.06], [15.4, 7.74, 20.86], [15.4, 7.75, 23.22], [13.47, 8.85, 24.02], [13.47, 8.87, 26.37], [13.48, 6.65, 27.15], [7.21, 4.08, 16.86]]}, "run_times": ["search for forms and paths on the learned potential PET-MAD (181 atoms): 5,888 s on 16 vCPUs (Intel Xeon).", "r²SCAN relaxations of forms, paths and saddles in the DFT code, 15 runs (181 atoms): 29 to 217 s each on one H100.", "search for forms and paths on the learned potential PET-MAD, 21 runs (181 to 217 atoms): 2 to 10,014 s each on 8 vCPUs (AMD EPYC 9755).", "force constants on the learned potential PET-MAD, from which DFT's optimiser starts, 7 runs (181 atoms): 56 to 178 s each on 8 vCPUs (AMD EPYC 9755).", "r²SCAN single point, with a search for lower electronic states, in the DFT code, 12 runs (181 to 217 atoms): 17 to 39 s each on one H100.", "HSE06 stresses of the perfect crystal, for its lattice, in the DFT code (2 atoms): 7 s on 16 vCPUs (AMD EPYC).", "HSE06 single point, with a search for lower electronic states, in the DFT code, 7 runs (180 to 217 atoms): 35 to 84 s each on one H100.", "r²SCAN electronic permittivity of the perfect crystal (2 atoms): 3 s on 16 vCPUs (AMD EPYC).", "DD-PBE0 stresses of the perfect crystal, for its lattice, in the DFT code (2 atoms): 12 s on 16 vCPUs (AMD EPYC).", "DD-PBE0 single point, with a search for lower electronic states, in the DFT code, 6 runs (181 to 217 atoms): 51 to 66 s each on one H100.", "PBEsol stresses of the perfect crystal, for its lattice, in the DFT code (2 atoms): 3 s on 16 vCPUs (AMD EPYC).", "PBEsol single point, with a search for lower electronic states, in the DFT code, 6 runs (181 to 217 atoms): 21 to 27 s each on one H100.", "r²SCAN single point, with a search for lower electronic states, in the DFT code (180 atoms): 17 s on one H200.", "DD-PBE0 single point, with a search for lower electronic states, in the DFT code, 2 runs (180 to 216 atoms): 35 to 49 s each on one H200.", "PBEsol single point, with a search for lower electronic states, in the DFT code, 2 runs (180 to 216 atoms): 14 s each on one H200.", "r²SCAN band edges of the perfect crystal (2 atoms): 3 s on 16 vCPUs (AMD EPYC).", "HSE06 band edges of the perfect crystal (2 atoms): 5 s on 16 vCPUs (AMD EPYC).", "DD-PBE0 band edges of the perfect crystal (2 atoms): 6 s on 16 vCPUs (AMD EPYC).", "PBEsol band edges of the perfect crystal (2 atoms): 3 s on 16 vCPUs (AMD EPYC).", "r²SCAN relaxations of forms, paths and saddles in the DFT code, 17 runs (217 atoms): 377 to 4,422 s each on 16 vCPUs (AMD EPYC 9755, Intel Xeon Platinum 8259CL).", "HSE06 single point, with a search for lower electronic states, in the DFT code (216 atoms): 42 s on one H200."]}